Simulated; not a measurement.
{"formula": "Ba2Ag2SeSF2", "space_group": "P4mm", "property": "lattice thermal conductivity", "of": {"temperature_K": 600}, "method": {"name": "the phonons' Boltzmann equation with three-phonon, four-phonon and isotope scattering, and wave-like tunnelling between branches, on forces from r²SCAN", "program": "The DFT code, phono3py 4.13 and FourPhonon 1.3, with our own scripts for the force constants", "known_error": "In our tests near 300 K, some in PBEsol, crystals that were too anharmonic for this method or had imaginary modes came out at 0.3 to 4 times the measured value."}, "notes": ["Se and S are ordered here on sites with like surroundings, over which a real sample may mix them at random. The conductivity is the ordered model's. Scattering by disorder is left out, so the disordered alloy's may be several times lower, above all where it mixes unlike masses.", "An element's sites are numbered in the order in which the structure lists them.", "Wavevectors q are in the reciprocal axes of the conventional cell.", "The remaining notes are on the crystal's structure and ground state.", "r²SCAN puts Cu's and Ag's filled d levels too high, so such a compound's gap is typically 0.6 to 1.1 eV too narrow, and can close."], "caution": "Some of these results are doubtful; see the notes after them.", "values": {"conductivity_W_per_m_K": null}, "structure": {"cell": {"a": 4.297, "c": 9.445}, "sites": [["Ag", "2c", 0.5, 0, 0], ["Ba", "1a", 0, 0, 0.3258], ["Ba", "1b", 0.5, 0.5, 0.6508], ["Se", "1a", 0, 0, 0.8144], ["S", "1b", 0.5, 0.5, 0.1718], ["F", "2c", 0.5, 0, 0.4889]], "relaxed_in": "r²SCAN", "starting_structure": "a calculated one from the Open Quantum Materials Database"}, "ground_state": {"method": "r²SCAN", "program": "dft", "energy_above_hull_meV_per_atom": 2, "magnetic_order": "none"}, "notes_on_the_results": {"notes": ["The conductivity isn't settled, since in displacements as large as thermal motion's at 600 K the cubic forces are 34.9% of the harmonic ones, and we trust force constants of the lattice at rest only up to 30%. The fitted force constants give no imaginary phonon.", "Its phonons' widths are on average 24.5% of their frequencies, counting none as over 100%, where we trust this perturbation theory only up to 8%. Without four-phonon scattering, whose calculated rates are unsure once they are so high, the mean width would be 10.5%. The solution itself came to 0.49 W/(m K), as a mean over directions. That and the figures below may be far off, and count as no values. In our tests, crystals that were too anharmonic mostly came out at 0.4 to 0.9 times their measured conductivities, but CuI at 4 times. The force constants were fitted to the forces in 140 randomly displaced supercells, with Born charges found by perturbation theory with r²SCAN.", "By direction, the solution came to 0.56 W/(m K) in the plane of a and b, and 0.35 along c.", "The heat capacity is 1.88 MJ/(m³ K). In displacements as large as classical thermal motion's, the cubic forces are 35% of the harmonic ones. The strongest bonds set that figure, which says little of a loosely held atom. Over all the modes, most of which carry little heat, the phonons' widths are on average 24.5% of their frequencies, and would be 10.5% without four-phonon scattering. Four-phonon collisions make 38% of the scattering of those that carry the heat.", "Half of the heat is carried by phonons below 50 cm⁻¹, and nine tenths below 236, in a spectrum that reaches 344. Half is carried by free paths of over 1.4 nm, in modes that hold 2.6% of the heat capacity. Half is carried by phonons that are faster than 1.7 km/s, and half by those that live longer than 1.0 ps. These medians follow whichever modes still carry the heat, so more scattering can raise them.", "By frequency, in steps of 50 cm⁻¹ from zero, the shares of the heat are 50, 22, 7, 2, 11 and 6%, with 2% above 300. By branch, counted from the lowest at each wavevector, the first 6 carry 16, 16, 18, 1, 2 and 0%, and the other 18 together 46%.", "These are the 8 modes with the largest shares of the heat on this mesh of 1,183 wavevectors, each with its number of equivalent wavevectors, its frequency, speed and lifetime, and their joint share: branch 3 at q = (0, 0, 1/7), ×2, 17 cm⁻¹, 3.4 km/s, 25 ps, 5.8%; branch 1 at q = (1/13, 0, 1/7), ×8, 14 cm⁻¹, 1.8 km/s, 16 ps, 4.2%; branch 3 at q = (1/13, 0, 0), ×4, 24 cm⁻¹, 3.8 km/s, 4.2 ps, 3.1%; branch 3 at q = (1/13, 0, 1/7), ×8, 30 cm⁻¹, 3.5 km/s, 3.0 ps, 3.0%; branch 2 at q = (1/13, 0, 0), ×4, 13 cm⁻¹, 2.2 km/s, 8.4 ps, 2.2%; branch 1 at q = (1/13, 1/13, 1/7), ×8, 18 cm⁻¹, 1.9 km/s, 6.3 ps, 1.8%; branch 2 at q = (1/13, 0, 1/7), ×8, 15 cm⁻¹, 1.9 km/s, 5.5 ps, 1.6%; branch 1 at q = (1/13, 0, 0), ×4, 11 cm⁻¹, 1.8 km/s, 7.6 ps, 1.2%. The modes nearest Γ also stand for the longer waves that the mesh misses, so their shares, and those of the lowest frequencies, depend on the mesh. The four-phonon rates are sampled at random, so the lifetime and share of a mode that is scattered mostly that way can be far off.", "It would be 64% higher without four-phonon scattering, the same with one isotope of each element, and the same by relaxation times, which treat every collision as resisting the flow. Tunnelling between modes gives 37% of it, or 0.18 W/(m K), which is left out of the shares of the heat above. Our own correction for the longest sound waves, which phono3py's mesh samples poorly, gives 7% of the conductivity. In grains of 100 nm, whose walls scatter every phonon, it is 0.47 W/(m K), or 96% as much. That includes 0.18 W/(m K) of tunnelling, which was calculated again with the walls' scattering added to the modes' widths. Of the heat in those grains, tunnelling aside, half is carried below 60 cm⁻¹ and nine tenths below 239, and the lowest three branches carry 47%. With tunnelling, the conductivity within such a grain is 0.55 W/(m K) along a, 0.55 along b and 0.31 along c. Tunnelling isn't calculated again for the mean values without four-phonon scattering and with one isotope of each element, but is held at 0.18 W/(m K).", "By the fitted force constants, the lowest optical mode at Γ is 46 cm⁻¹, moving the atoms mostly perpendicular to c, with 65% of its kinetic energy on Ag and 29% on Ba (15% on Ba2 and 13% on Ba1); and the lowest mode of the waves that double the cell, at Z, is 31 cm⁻¹, moving the atoms mostly perpendicular to c, with 87% of its kinetic energy on Ag. Under 40 cm⁻¹ the fit can be off by tens of cm⁻¹, and can hide a weak instability. A mode can be low because its atoms are heavy, so these shares needn't show which atom is held most loosely.", "At 600 K its phonons are strongly damped. Heat then also shifts their frequencies, which is left out, and can change the value by a third or more.", "A separate calculation of its harmonic spectrum, by frozen waves, found no imaginary mode at its own wavevectors."]}, "run_times": {"this_property": ["Drawing of randomly displaced supercells: 1 s on 4 vCPUs (AMD EPYC).", "r²SCAN single point, 68 runs: from 8 s (40 atoms, 8 k-points) to 30 s (40 atoms, 3×3×3 k-mesh) on 16 vCPUs (AMD EPYC), summing to 13 min.", "r²SCAN single point, 76 runs: from 15 s (24 atoms, 12 k-points) to 31 s (32 atoms, 12 k-points) on 4 vCPUs (AMD EPYC), summing to 27 min.", "r²SCAN DFPT permittivity and Born charges with their ground state (8 atoms, 100 k-points, further k-points of its own for the field's response): 15 s on 16 vCPUs (AMD EPYC).", "phono3py and FourPhonon, phonon Boltzmann transport with three-phonon scattering and randomly sampled four-phonon processes, after a fit of force constants to given forces (8 atoms, 1,183 three-phonon q-points): 1.9 min on 16 vCPUs (AMD EPYC).", "Together these used 5.9 vCPU-hours."]}}